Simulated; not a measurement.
{"formula": "La5Ge2C2", "space_group": "Pbam", "property": "relaxed structure and formation energy", "method": {"name": "r²SCAN", "program": "dft", "known_error": "On alloys and other crystals with few anions or none in our tests, it missed measured formation enthalpies by 0.05 eV per atom and volumes by 1.5% on average. Its competing phases and elements may have used any of our builds. Put on one zero, their energies agreed within 0.13 meV per atom in nine of ten, but about one magnetic run in fifty ended in another state."}, "notes": ["The hull is built from a list of measured and predicted phases of these elements, in the same method. Most of those were relaxed by a learned potential and then loosely by DFT, which in a few left the potential's cell as it was.", "The states at the Fermi level are averaged over about 0.1 eV.", "A label such as La1 counts that element's sites, in the structure's order.", "Our list of phases has no other structure of this formula, so none was compared.", "r²SCAN can give a metal moments that are too large, or that the real one lacks, and can choose the wrong order."], "caution": "Some of these results are doubtful; see the notes after them.", "values": {"formation_energy_eV_per_atom": -0.655, "energy_above_hull_meV_per_atom": 0, "cohesive_energy_eV_per_atom": 5.39, "band_gap_eV": 0.0, "states_at_fermi_level_per_eV_per_atom": 0.18, "unenhanced_sommerfeld_coefficient_mJ_per_K2_per_mol_of_atoms": 0.41, "density_g_per_cm3": 6.2, "volume_Å3_per_atom": 25.71, "magnetic_order": "antiferromagnetic", "kind_of_order_is_decided_in_this_method": true, "net_moment_μB_per_formula_unit": 0.0, "dimensions_of_bonding": 3, "is_polar": false, "nearest_neighbours_Å": {"C–C": 1.38, "La–C": 2.42, "La–Ge": 3.13}, "neighbours": {"La1": "4 Ge at 3.13 Å and 8 La (4 at 3.60, 2 at 3.82 and 2 at 4.03 Å)", "La2": "1 C at 2.42 Å, 4 Ge (2 at 3.20 and 2 at 3.21 Å) and 10 La at 3.82 to 4.24 Å", "La3": "4 C (2 at 2.76 and 2 at 2.77 Å), 5 La (1 at 3.16, 2 at 3.60 and 2 at 3.88 Å) and 3 Ge (1 at 3.42, 1 at 3.60 and 1 at 3.89 Å)", "Ge": "9 La at 3.13 to 3.89 Å", "C": "1 C at 1.38 Å and 5 La (1 at 2.42, 2 at 2.76 and 2 at 2.77 Å)"}, "lowest_mixture_of_other_formulas": [{"formula": "La4Ge3", "space_group": "I-43d", "share_of_atoms": 0.518, "formation_energy_eV_per_atom": -0.974, "structure_is_by_analogy": true}, {"formula": "LaC", "space_group": "P-1", "share_of_atoms": 0.37, "formation_energy_eV_per_atom": -0.287, "structure_is_from": "Alexandria"}, {"formula": "La2C", "space_group": "R-3m", "share_of_atoms": 0.111, "formation_energy_eV_per_atom": -0.223, "structure_is_by_analogy": true}], "energy_above_that_mixture_meV_per_atom": -19}, "measured": ["Measured at an unlisted temperature: a = 8.873 Å, b = 12.946 Å and c = 4.273 Å (Carrillo-Cabrera et al., Zeitschrift für anorganische und allgemeine Chemie 630, 2186, 2004; COD 1535892). The relaxed volume is 5.7% smaller. In the measured cell, the relaxed fractional coordinates put every atom within 0.26 Å of its measured place. One La atom's nearest La in the measured crystal lies at 3.44 Å, and in the relaxed one those two lie 3.16 Å apart. One La atom's nearest Ge in the measured crystal lies at 3.47 Å, and in the relaxed one those two lie 3.60 Å apart. Either the calculation or the measurement may be at fault, since published coordinates are often much less sure than the cell.", "Measured: volume 27.27 Å³/atom (diffraction)."], "structure": {"cell": {"a": 8.242, "b": 12.995, "c": 4.321}, "sites": [["La", "2a", 0, 0, 0], ["La", "4g", 0.1768, 0.289, 0], ["La", "4h", 0.1648, 0.5623, 0.5], ["Ge", "4h", 0.0417, 0.8281, 0.5], ["C", "4g", 0.0422, 0.4542, 0]], "relaxed_in": "r²SCAN", "before_relaxation": {"source": "a measured one from the Crystallography Open Database", "space_group": "Pbam", "cell": {"a": 8.873, "b": 12.946, "c": 4.273}, "sites": [["La", "2a", 0, 0, 0], ["La", "4g", 0.1595, 0.2885, 0], ["La", "4h", 0.1681, 0.566, 0.5], ["Ge", "4h", 0.0699, 0.8254, 0.5], ["C", "4g", 0.041, 0.457, 0]]}}, "notes_on_the_results": {"notes": ["DFT reaches this structure both by itself and after a learned potential has taken the relaxation's first steps. No distortion of lower symmetry was looked for, except any that an order of spins or orbitals brings, so the crystal may be unstable against one.", "Its volume ends 6% smaller and its cell's a ends 7% shorter than in the measured structure from which it began, which is beyond the usual error.", "Through its 1 C, La2 shares corners with 4 La (La–C–La 102 to 106°). Through its 4 C, La3 shares a face with 1 La, edges with 4 La, and corners with 4 La (La–C–La 102 to 106°). That count leaves out Ge.", "The formation energy is relative to double hcp La, diamond Ge and graphite.", "It has no gap, as the valence and conduction bands overlap, by at least 0.28 eV."]}, "run_times": {"relaxation_and_ground_state": ["r²SCAN single point, 3 runs (18 atoms): from 24 s (72 k-points, light settings) to 51 s (30 k-points, spin-polarised) on 4 vCPUs (AMD EPYC), summing to 2.0 min.", "r²SCAN single point, 15 runs (spin-polarised): from 15 s (18 atoms, 72 k-points, light settings) to 50 s (36 atoms, 32 k-points, light settings) on 16 vCPUs (AMD EPYC), summing to 6.3 min.", "r²SCAN relaxation, 5 runs (spin-polarised): from 16 s (18 atoms, 40 k-points, 2 steps) to 68 s (36 atoms, 36 k-points, 7 steps) on 16 vCPUs (AMD EPYC), summing to 3.5 min.", "r²SCAN single point with band energies, 3 runs (18 atoms, 210 k-points, spin-polarised): from 52 s (bands at 10 k-points) to 1.9 min (bands at 159 k-points) on 16 vCPUs (AMD EPYC), summing to 3.7 min.", "Together these used 3.7 vCPU-hours."]}}